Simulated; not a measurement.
{"formula": "ZnCrF5", "space_group": "P2_1/c", "property": "band gap", "method": {"name": "HSE06, without phonons or spin–orbit coupling", "program": "dft", "known_error": "In our tests on 44 magnetic insulators of 3d metals, HSE06 missed the measured gap, mostly an edge of absorption, by 0.7 eV on average, and was usually too wide."}, "notes": ["Excitations within a partly filled d shell can absorb light far below this gap.", "Coordinates of k are in the reciprocal axes of the conventional cell.", "The remaining notes are on the crystal's structure and ground state.", "r²SCAN+U can choose the wrong magnetic order, or give one to a crystal that really has none."], "caution": "The crystal's structure or ground state is in some doubt; see the notes after the results.", "values": {"band_gap_eV": 4.92, "gap_type": "direct", "valence_top_at": "Γ", "conduction_bottom_at": "Γ", "least_direct_gap_eV": 4.92, "sizes_of_the_largest_moments_within_atomic_spheres_μB": {"Cr": 2.4}}, "structure": {"cell": {"a": 5.048, "b": 9.684, "c": 7.326, "beta": 109.04}, "sites": [["Zn", "4e", -0.0113, -0.004, 0.2671], ["Cr", "4e", 0.4083, 0.2427, 0.1216], ["F", "4e", 0.0987, 0.1197, 0.0876], ["F", "4e", 0.1596, 0.1069, 0.5156], ["F", "4e", 0.2707, 0.6439, 0.837], ["F", "4e", 0.3631, 0.5895, 0.278], ["F", "4e", 0.3804, 0.1911, 0.863]], "relaxed_in": "r²SCAN+U (U = 1 eV on Cr)", "starting_structure": "a calculated one from the Alexandria database"}, "ground_state": {"method": "r²SCAN+U", "program": "dft", "energy_above_hull_meV_per_atom": 50, "band_gap_eV": 3.18, "magnetic_order": "ferromagnetic", "kind_of_order_is_decided_in_this_method": false}, "notes_on_the_results": {"notes": ["Both edges belong to the majority spin.", "The valence bands are as high at a point near k = (0.5, 0.19, 0), to within 0.01 eV.", "The remaining notes are on the crystal's structure and ground state.", "The magnetic order is undecided, since the lowest states are too close to rank with confidence.", "The gap depends on the order: in r²SCAN+U and on the same k-points, another state, with opposed spins and no net moment, has a gap that is 0.07 eV wider."]}, "run_times": {"this_property": ["HSE06 single point with band energies (28 atoms, 24 k-points, bands at 6 k-points, spin-polarised): 67 s on 16 vCPUs (AMD EPYC)."]}}